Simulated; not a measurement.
{"formula": "RuSbO4", "space_group": "I4_1md", "property": "dielectric response", "method": {"name": "r²SCAN finite displacements for the vibrations and the Born charges, by forces and Berry phases, and HSE06 perturbation theory for the electronic permittivity, at 0 K, in its magnetic order", "program": "dft", "known_error": "In our tests of this method on magnetic insulators in which HSE06 gave a value, most of them with a U, the electronic permittivity was typically 5% from the measured one (12 crystals, whose mean errors reached 10%), and the static one typically 7% (15, many measured at room temperature, whose mean errors reached 21%), but no tested crystal had a moment on a 4d or 5d metal."}, "notes": ["Perturbation theory here doesn't take r²SCAN with spin, so the electronic permittivity is HSE06's, on the same structure.", "The indices and the reflectance, at normal incidence, hold well below the gap and above the vibrations, and the polarisability is by Clausius and Mossotti's relation. A single permittivity is a mean over directions, and the single index and the reflectance follow from the mean electronic permittivity. The principal indices are listed lowest first, and the birefringence is their spread.", "Tensors have x along a and y in the plane of a and b, and a Born tensor is that of the atom at its site's listed position, with a row for each direction of the field. An element's sites are numbered in the structure's order.", "The listed frequencies are harmonic, at Γ and transverse, with each degenerate set given once. Stability away from Γ wasn't calculated.", "The static permittivity is for a cell that keeps its shape, so it leaves out any part from a piezoelectric strain.", "The values leave out spin–orbit coupling.", "The remaining notes are on the crystal's structure and ground state.", "The magnetic orders were compared without spin–orbit coupling, which is strong on Ru, and can change which is lowest.", "r²SCAN can choose the wrong magnetic order, or give one to a crystal that really has none."], "caution": "Some of these results are doubtful; see the notes after them.", "values": {"static_permittivity": 11.4, "electronic_permittivity": 5.93, "ionic_permittivity": 5.42, "refractive_index": 2.44, "principal_refractive_indices": [2.38, 2.38, 2.545], "birefringence": 0.165, "reflectance_below_the_gap": 0.175, "electronic_polarisability_Å3_per_formula_unit": 10.0, "static_permittivity_tensor": [[12.2, 0, 0], [0, 12.2, 0], [0, 0, 9.65]], "electronic_permittivity_tensor": [[5.66, 0, 0], [0, 5.66, 0], [0, 0, 6.48]], "born_charges_e": [{"site": "Ru", "mean": 2.33, "tensor": [[4.2, 0, 0], [0, 1.33, 0], [0, 0, 1.48]]}, {"site": "Sb", "mean": 4.98, "tensor": [[5.48, 0, 0], [0, 4.56, 0], [0, 0, 4.9]]}, {"site": "O1", "mean": -2.06, "tensor": [[-1.11, 0, 0], [0, -2.77, -0.07], [0, 0.24, -2.31]]}, {"site": "O2", "mean": -1.59, "tensor": [[-0.94, 0, 0], [0, -2.96, -0.2], [0, -0.31, -0.88]]}], "infrared_active_frequencies_cm-1": [155, 220, 267, 287, 329, 330, 488, 507, 538, 575, 575, 631, 675, 725], "permittivity_that_each_adds": [1.13, 0.1, 0.83, 0.12, 0.13, 0.85, 0.85, 0.0, 0.0, 0.1, 0.07, 1.21, 0.01, 0.0], "other_optical_frequencies_cm-1": [123, 194, 273, 281, 338, 369, 505, 557, 720, 747], "highest_polar_longitudinal_frequency_cm-1": 741}, "structure": {"cell": {"a": 6.551, "c": 6.303}, "sites": [["Ru", "4a", 0, 0, 0], ["Sb", "4a", 0, 0, 0.4913], ["O", "8b", 0, 0.1923, 0.7377], ["O", "8b", 0, 0.1953, 0.248]], "relaxed_in": "r²SCAN", "starting_structure": "a calculated one from the Alexandria database"}, "ground_state": {"method": "r²SCAN", "program": "dft", "energy_above_hull_meV_per_atom": 0, "magnetic_order": "antiferromagnetic"}, "notes_on_the_results": {"notes": ["Of the 5.42 that the ions add to the mean permittivity, 1.21 comes from the vibration at 631 cm⁻¹ (kinetic energy 90% O), 1.13 from that at 155 cm⁻¹ (40% Sb, 31% Ru and 29% O) and 0.85 from that at 330 cm⁻¹ (60% O, 20% Sb and 20% Ru). The polar vibrations' mean frequency, weighted by what each adds and taken over inverse squares, is 263 cm⁻¹.", "The lowest optical vibration's kinetic energy is 100% O, and the highest one's 98% O.", "Where the gap without exact exchange is narrow or closed, as it is here, HSE06's electronic permittivity can be far off.", "Whether it has a gap depends on its magnetic state, since it is a metal in at least one other that was tried.", "For comparison, the crystal was relaxed again and calculated wholly in PBEsol, with a U of 3.5 eV on Ru. Its volume there is the same. Its gap on the k-mesh is then 0.60 eV. That gives a mean electronic permittivity of 6.85 and a static one of 12.4, with the lowest vibration at 104 cm⁻¹. That relaxation, and any run in PBEsol with phonons or Berry phases, count in this record's times, but not in its values.", "The remaining notes are on the crystal's structure and ground state.", "Without a U, the gap in r²SCAN of a compound with moments on an open d shell can be several times too narrow."]}, "run_times": {"this_property": ["r²SCAN finite-difference Γ-point phonons with their ground state (12 atoms, 192 k-points, spin-polarised): 6.2 min on 16 vCPUs (Intel Xeon).", "r²SCAN single point with Berry-phase polarisation, 15 runs (12 atoms, 7×7×7 k-mesh, spin-polarised): 10 to 47 s each on 16 vCPUs, summing to 5.6 min.", "HSE06 single point (12 atoms, 4×4×4 k-mesh, spin-polarised): 37 s on 16 vCPUs (Intel Xeon).", "HSE06 DFPT permittivity and Born charges with their ground state (12 atoms, 4×4×4 k-mesh, further k-points of its own for the field's response, spin-polarised): 2.1 min on 32 vCPUs (AMD EPYC).", "PBEsol+U single point, 5 runs (12 atoms, spin-polarised): from 7 s (4×4×4 k-mesh) to 22 s (256 k-points) on 4 vCPUs (AMD EPYC), summing to 55 s.", "PBEsol+U search for the lowest filling of the orbitals, 2 runs (12 atoms, 3×3×3 k-mesh, spin-polarised, light settings): 8 to 25 s each on 4 vCPUs (AMD EPYC).", "PBEsol+U relaxation (12 atoms, 5×5×5 k-mesh, spin-polarised, 6 steps): 10 s on 16 vCPUs (AMD EPYC).", "PBEsol+U single point with band energies (12 atoms, 256 k-points, bands at 136 k-points, spin-polarised): 13 s on 16 vCPUs (AMD EPYC).", "PBEsol+U single point with band energies (12 atoms, 256 k-points, bands at 31 k-points, spin-polarised): 29 s on 4 vCPUs (AMD EPYC).", "PBEsol+U DFPT Γ-point phonons, permittivity and Born charges with their ground state (12 atoms, 192 k-points, further k-points of its own for the field's response, spin-polarised): 82 s on 16 vCPUs (Intel Xeon).", "Together these used 5.1 vCPU-hours."]}}